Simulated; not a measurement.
{"material": "amorphous Al₀.₈Hf₀.₂O₁.₆ on Si", "family": "amorphous insulators on silicon, germanium and other cubic channels", "design": {"channel": "Si", "host": "Al", "guest": "Hf", "share": 0.2, "nitrogen": 0}, "what": "one cell of amorphous Al₀.₈Hf₀.₂O₁.₆", "formula": "Al36Hf9O72", "method": "Quenched from the melt with the learned potential PET-MAD, which also gave the vibrations, and relaxed with its cell in r²SCAN (our DFT code). The gap with vibrations is from one snapshot, so its difference from the gap at rest is noisy. A gap is at Γ. It passes over one filled level for every 20 anions, and up to as many empty ones that are spread over fewer than ten atoms. Our DFT code is version 0.2.0, and VASP is version 6.6.1, in our patched build r10. PET-MAD gives forces in two ways, as the gradient of its energy and by a quicker direct prediction, which needn't agree with it. This cell was quenched with the gradient, and the glasses in the method's own check against measurements with the direct forces. The optical permittivity is from r²SCAN in VASP.", "check_against_measurements": {"summary": "This method failed its check, against internal photoemission from one group on 12 channels and photoemission from seven groups on silicon. Between channels, a change in the insulator's conduction edge over the channel's valence edge was 0.68 eV off (root mean square), where 0.5 was allowed and predicting no change gives 0.70. A change of insulator was 0.69 eV off for electrons, against 0.64, and 0.87 for holes, against 0.92. Without silica, both were about twice as far off as predicting no change. Against internal photoemission, the conduction edges of insulators other than silica lay 0.5 eV too low on silicon, on average, and 0.5 eV too high on germanium. Barriers for holes were 0.7 eV too high on average, and Al₂O₃'s and HfO₂'s on silicon 0.9 to 2.3 eV too high. Nine of the alloy channels weren't compared, SiGe among them. The channel's gap, which the barrier for electrons subtracts, is unchecked, as are the density, the permittivity and the bonds.", "properties": {}}, "caveats": ["By our own rule, a cell is partly crystallised if its cations' strongest Bragg peak is over half a perfect crystal's. Glassy ones have 0.15 to 0.4 of it, and some lie between.", "The hybrid's gaps of these glasses can miss those of real films by about 2 eV either way. Silica's is 9.9 eV against a measured 8.9 (Afanas'ev and Stesmans, 2000)."], "quench_ps": 13.8, "partly_crystallised": false, "density_g_cm3": 4.681, "optical_permittivity_zz": 3.151, "gap_ev": {"r2scan": 4.608, "hse06": 5.669, "dielectric_dependent_pbe0": 7.086, "dielectric_dependent_pbe0_with_vibrations": 6.976}, "cations": {"Al": {"anions_around": 4.556, "median_bond_angstrom": 1.805}, "Hf": {"anions_around": 6.333, "median_bond_angstrom": 2.111}}, "largest_force_left_ev_angstrom": 0.032, "structure_from_learned_potential": {"lattice_angstrom": [[11.014, 0.0, 0.0], [0.0, 11.014, 0.0], [0.0, 0.0, 11.014]], "sites_fractional": [["O", 0.8337, 0.4708, 0.7193], ["Al", 0.8588, 0.4116, 0.2112], ["O", 0.35, 0.2784, 0.2352], ["O", 0.2454, 0.51, 0.2516], ["Al", 0.6345, 0.3145, 0.3127], ["O", 0.9852, 0.4967, 0.2602], ["Al", 0.9449, 0.5922, 0.7491], ["O", 0.3783, 0.1724, 0.7763], ["O", 0.8531, 0.2727, 0.1299], ["Al", 0.0823, 0.7097, 0.9367], ["O", 0.684, 0.289, 0.9253], ["O", 0.7795, 0.3822, 0.3432], ["O", 0.6506, 0.0361, 0.056], ["O", 0.382, 0.0489, 0.23], ["O", 0.34, 0.7794, 0.1903], ["O", 0.8972, 0.9703, 0.7537], ["O", 0.9804, 0.1632, 0.3209], ["O", 0.9475, 0.3692, 0.913], ["Al", 0.2026, 0.639, 0.6733], ["Al", 0.0047, 0.2265, 0.4705], ["O", 0.6098, 0.3066, 0.4697], ["O", 0.0676, 0.4607, 0.7439], ["O", 0.4962, 0.8962, 0.4585], ["O", 0.2978, 0.7619, 0.6916], ["O", 0.3791, 0.183, 0.4961], ["Al", 0.7242, 0.6617, 0.4032], ["Hf", 0.2891, 0.1523, 0.9321], ["O", 0.7253, 0.5608, 0.5255], ["Al", 0.4674, 0.5573, 0.7518], ["Al", 0.1222, 0.4113, 0.2524], ["O", 0.0964, 0.7844, 0.5057], ["Al", 0.3783, 0.8462, 0.5729], ["O", 0.5926, 0.6602, 0.3219], ["Al", 0.8134, 0.3499, 0.9955], ["Al", 0.9799, 0.6589, 0.2517], ["O", 0.9469, 0.1952, 0.746], ["O", 0.3056, 0.5257, 0.7309], ["Al", 0.8719, 0.047, 0.37], ["O", 0.5983, 0.8816, 0.2001], ["Hf", 0.2733, 0.148, 0.3491], ["O", 0.7265, 0.7917, 0.5029], ["O", 0.1306, 0.7025, 0.2668], ["O", 0.6063, 0.1751, 0.2376], ["Al", 0.6829, 0.0272, 0.212], ["O", 0.7132, 0.8095, 0.7612], ["Al", 0.4602, 0.1774, 0.1699], ["O", 0.5492, 0.4107, 0.2285], ["Al", 0.647, 0.9298, 0.4833], ["O", 0.5037, 0.3946, 0.6774], ["Al", 0.6202, 0.3635, 0.7896], ["Al", 0.2547, 0.641, 0.1271], ["O", 0.0879, 0.6769, 0.7779], ["O", 0.0575, 0.9429, 0.1428], ["O", 0.9521, 0.9348, 0.4518], ["O", 0.399, 0.552, 0.1053], ["Al", 0.7963, 0.6529, 0.0274], ["Al", 0.2156, 0.4, 0.7601], ["O", 0.8862, 0.7018, 0.6421], ["O", 0.7156, 0.2821, 0.6848], ["O", 0.3126, 0.9726, 0.9683], ["O", 0.5612, 0.4866, 0.8758], ["O", 0.4509, 0.915, 0.7072], ["Al", 0.947, 0.3539, 0.7396], ["Hf", 0.3673, 0.8281, 0.8577], ["O", 0.2083, 0.3315, 0.9043], ["O", 0.9491, 0.0882, 0.9753], ["O", 0.1935, 0.9826, 0.3301], ["Hf", 0.2666, 0.1242, 0.6449], ["O", 0.261, 0.96, 0.5626], ["O", 0.1453, 0.3234, 0.3879], ["Al", 0.0033, 0.0665, 0.8293], ["Al", 0.6297, 0.8629, 0.0383], ["Al", 0.9288, 0.7817, 0.5055], ["O", 0.9532, 0.3547, 0.555], ["O", 0.34, 0.7431, 0.4415], ["O", 0.8559, 0.1499, 0.509], ["O", 0.2205, 0.7633, 0.0058], ["O", 0.8022, 0.4929, 0.0795], ["O", 0.177, 0.5661, 0.523], ["Al", 0.4669, 0.3272, 0.5331], ["Al", 0.1935, 0.6912, 0.4158], ["Al", 0.5139, 0.5872, 0.9973], ["Hf", 0.4758, 0.7905, 0.3082], ["O", 0.1906, 0.1234, 0.099], ["O", 0.5541, 0.6543, 0.6644], ["O", 0.121, 0.1208, 0.5123], ["Hf", 0.2362, 0.9341, 0.1387], ["O", 0.9989, 0.8489, 0.9297], ["O", 0.6544, 0.0769, 0.8178], ["O", 0.0837, 0.3274, 0.1247], ["O", 0.8833, 0.6887, 0.3751], ["O", 0.3792, 0.4229, 0.4367], ["O", 0.1168, 0.5643, 0.0215], ["O", 0.1605, 0.0848, 0.7991], ["Al", 0.1201, 0.9502, 0.4721], ["Al", 0.601, 0.9315, 0.7648], ["Al", 0.9201, 0.892, 0.0764], ["Al", 0.8554, 0.8318, 0.8399], ["O", 0.6363, 0.6841, 0.0391], ["O", 0.4611, 0.1878, 0.0097], ["O", 0.5335, 0.8814, 0.9129], ["O", 0.8794, 0.6569, 0.8858], ["O", 0.4249, 0.6618, 0.8853], ["O", 0.7146, 0.0127, 0.3711], ["O", 0.2293, 0.3168, 0.625], ["Al", 0.3969, 0.4415, 0.246], ["Al", 0.0881, 0.4082, 0.9854], ["O", 0.9062, 0.7246, 0.1286], ["O", 0.851, 0.0076, 0.1966], ["Al", 0.7063, 0.6956, 0.6427], ["Hf", 0.7886, 0.111, 0.6794], ["Al", 0.2303, 0.4167, 0.4949], ["Al", 0.6111, 0.1442, 0.9525], ["Hf", 0.7719, 0.3894, 0.5397], ["Hf", 0.0049, 0.1388, 0.1348], ["O", 0.7843, 0.8542, 0.9904], ["O", 0.6632, 0.9967, 0.6192]]}, "structure_after_r2scan": {"lattice_angstrom": [[10.948, -0.012, 0.175], [-0.012, 10.981, 0.122], [0.175, 0.122, 11.009]], "sites_fractional": [["O", 0.8157, 0.4614, 0.7398], ["Al", 0.8654, 0.411, 0.2077], ["O", 0.3484, 0.2825, 0.235], ["O", 0.2463, 0.5124, 0.2564], ["Al", 0.6348, 0.3122, 0.3086], ["O", 0.9858, 0.5, 0.2612], ["Al", 0.9407, 0.5873, 0.7545], ["O", 0.3793, 0.1744, 0.7707], ["O", 0.8503, 0.271, 0.1302], ["Al", 0.0844, 0.7063, 0.9385], ["O", 0.6892, 0.2915, 0.9201], ["O", 0.7816, 0.3768, 0.3394], ["O", 0.6496, 0.0395, 0.0543], ["O", 0.3801, 0.053, 0.2292], ["O", 0.3467, 0.7821, 0.1892], ["O", 0.9001, 0.9637, 0.7497], ["O", 0.9865, 0.1637, 0.3201], ["O", 0.9497, 0.3612, 0.9159], ["Al", 0.2023, 0.6383, 0.6738], ["Al", 0.0054, 0.2282, 0.4705], ["O", 0.6074, 0.3014, 0.4659], ["O", 0.0586, 0.4581, 0.7386], ["O", 0.4982, 0.8924, 0.4589], ["O", 0.2943, 0.7628, 0.6948], ["O", 0.3785, 0.1882, 0.4947], ["Al", 0.7272, 0.6592, 0.4064], ["Hf", 0.2906, 0.1528, 0.9296], ["O", 0.7282, 0.5551, 0.5285], ["Al", 0.469, 0.5565, 0.75], ["Al", 0.1228, 0.4138, 0.2535], ["O", 0.0932, 0.7855, 0.5058], ["Al", 0.3786, 0.8456, 0.5748], ["O", 0.5972, 0.6574, 0.3259], ["Al", 0.811, 0.3514, 0.9973], ["Al", 0.982, 0.6631, 0.2481], ["O", 0.9436, 0.1889, 0.7502], ["O", 0.3052, 0.5233, 0.7294], ["Al", 0.871, 0.0499, 0.3696], ["O", 0.6023, 0.8827, 0.2028], ["Hf", 0.272, 0.1496, 0.3525], ["O", 0.7302, 0.7899, 0.5038], ["O", 0.1339, 0.7059, 0.2648], ["O", 0.6037, 0.1757, 0.2346], ["Al", 0.683, 0.0302, 0.2108], ["O", 0.7116, 0.806, 0.7632], ["Al", 0.4593, 0.1822, 0.1665], ["O", 0.5523, 0.4111, 0.2246], ["Al", 0.6478, 0.928, 0.4836], ["O", 0.5187, 0.4047, 0.6747], ["Al", 0.65, 0.3844, 0.783], ["Al", 0.26, 0.6459, 0.133], ["O", 0.0854, 0.6703, 0.7809], ["O", 0.0583, 0.9394, 0.1424], ["O", 0.9481, 0.9375, 0.4561], ["O", 0.4015, 0.5543, 0.1071], ["Al", 0.7951, 0.6556, 0.0321], ["Al", 0.2094, 0.3992, 0.7577], ["O", 0.8841, 0.6935, 0.6429], ["O", 0.7167, 0.2747, 0.6787], ["O", 0.3124, 0.9734, 0.9696], ["O", 0.5717, 0.4951, 0.8727], ["O", 0.4483, 0.9169, 0.7081], ["Al", 0.9395, 0.3476, 0.7409], ["Hf", 0.364, 0.8263, 0.8608], ["O", 0.2054, 0.3315, 0.903], ["O", 0.9462, 0.0702, 0.9801], ["O", 0.189, 0.9853, 0.3309], ["Hf", 0.2679, 0.122, 0.645], ["O", 0.2614, 0.9603, 0.5594], ["O", 0.1439, 0.3254, 0.3907], ["Al", 0.0021, 0.0568, 0.8308], ["Al", 0.6295, 0.8669, 0.0384], ["Al", 0.9246, 0.7812, 0.5057], ["O", 0.9493, 0.3536, 0.5589], ["O", 0.3378, 0.7439, 0.4424], ["O", 0.8534, 0.1544, 0.5044], ["O", 0.2221, 0.7592, 0.007], ["O", 0.804, 0.4935, 0.0803], ["O", 0.1761, 0.567, 0.5245], ["Al", 0.468, 0.3323, 0.5375], ["Al", 0.1912, 0.6931, 0.4156], ["Al", 0.5168, 0.5895, 0.9941], ["Hf", 0.4788, 0.7865, 0.3103], ["O", 0.1891, 0.1269, 0.0964], ["O", 0.5491, 0.6619, 0.658], ["O", 0.1193, 0.1209, 0.5156], ["Hf", 0.2368, 0.9371, 0.1438], ["O", 0.0029, 0.8463, 0.9229], ["O", 0.6558, 0.0725, 0.8173], ["O", 0.0795, 0.3295, 0.1301], ["O", 0.8865, 0.6906, 0.375], ["O", 0.3818, 0.4271, 0.4369], ["O", 0.1104, 0.5614, 0.0215], ["O", 0.1599, 0.0836, 0.8015], ["Al", 0.1171, 0.9514, 0.4756], ["Al", 0.5988, 0.9287, 0.7656], ["Al", 0.924, 0.9032, 0.0641], ["Al", 0.855, 0.8261, 0.8383], ["O", 0.6348, 0.6869, 0.0423], ["O", 0.4608, 0.1914, 0.0061], ["O", 0.5303, 0.8791, 0.9159], ["O", 0.8717, 0.6562, 0.8861], ["O", 0.4229, 0.6586, 0.8834], ["O", 0.7125, 0.0173, 0.3711], ["O", 0.2274, 0.3166, 0.6248], ["Al", 0.3996, 0.4436, 0.2474], ["Al", 0.086, 0.4071, 0.9873], ["O", 0.9078, 0.7257, 0.1253], ["O", 0.8519, 0.0136, 0.1977], ["Al", 0.7052, 0.6946, 0.6456], ["Hf", 0.7895, 0.1054, 0.6781], ["Al", 0.23, 0.4182, 0.4939], ["Al", 0.6118, 0.1478, 0.9474], ["Hf", 0.7683, 0.3806, 0.531], ["Hf", 0.0028, 0.14, 0.1344], ["O", 0.7856, 0.8567, 0.9889], ["O", 0.6645, 0.9921, 0.6187]]}, "run_times": ["r²SCAN and HSE06 on the channel's crystal in our DFT code (8 atoms): 26 s on 16 vCPUs (Intel Xeon).", "melt and quench of the insulator on the channel with PET-MAD, 10 runs (234 atoms): 643 to 3,903 s each on 16 vCPUs (AMD EPYC, Intel Xeon).", "r²SCAN relaxation of the stack in our DFT code, 10 runs (234 atoms): 98 to 256 s each on 16 vCPUs (AMD EPYC, Intel Xeon).", "melt, quench and vibrations of the glass with PET-MAD, on its energy's gradient, 6 runs (117 atoms): 4,605 to 6,360 s each on 4 vCPUs (AMD EPYC).", "r²SCAN relaxation of the glass in our DFT code, 6 runs (117 atoms): 74 to 332 s each on 16 vCPUs (AMD EPYC).", "levels of the glass in our DFT code, once with HSE06 and twice with dielectric-dependent PBE0, 6 runs (117 atoms): 200 to 386 s each on 16 vCPUs (AMD EPYC)."]}